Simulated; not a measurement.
{"formula": "Ba3Mg2Zn3", "space_group": "Cmcm", "property": "Bader charges", "method": {"name": "r²SCAN, with Bader's analysis of the density", "program": "our DFT code", "known_error": "In our tests on over 100 crystals, our DFT code's and VASP's mean charges of an element differed by 0.01 e in the median, and by about 0.3 e at most, in perchlorates, where our DFT code's match a calculation with all the electrons."}, "notes": ["Sites are numbered by element in the order of the structure's list, and are given only where an element's atoms differ by 0.05 e or more.", "A Bader charge is not an oxidation state: in a salt it's usually smaller, and in an alloy it also counts how the atoms share the space.", "Our own script averages the atoms' charges, and gives any maximum of the density on a bond between two like atoms of a non-metal or metalloid to those atoms."], "caution": "Some of these results are doubtful; see the notes after them.", "structure": {"cell": {"a": 4.551, "b": 14.161, "c": 16.352}, "sites": [["Ba", "4c", 0, 0.1691, 0.25], ["Ba", "8f", 0, 0.4411, 0.1118], ["Mg", "8f", 0, 0.2717, 0.5699], ["Zn", "4c", 0, 0.8446, 0.25], ["Zn", "8f", 0, 0.1151, 0.0386]], "relaxed_in": "r²SCAN", "starting_structure": "a calculated one from the Alexandria database"}, "values": {"mean_charges_e": null}, "ground_state": {"method": "r²SCAN", "program": "our DFT code", "energy_above_hull_meV_per_atom": 36, "magnetic_order": "ferromagnetic", "kind_of_order_is_decided_in_this_method": false}, "notes_on_the_results": {"notes": ["A run for this analysis departs from the ground state's: a moment differs by 0.51 μB. So one of the two isn't converged, or they are in different states. For that reason its figures, which follow, don't count as the crystal's values.", "Bader charges, in e, as each element's mean: Ba +1.05, Mg +0.84 and Zn −1.61.", "Where an element's atoms differ, their charges by site are: Ba1 +1.00, Ba2 +1.07, Zn1 −1.42 and Zn2 −1.70.", "The atoms' regions have mean volumes, in Å³, of: Ba 34.3, Mg 17.2 and Zn 42.0.", "The remaining notes are on the crystal's structure and ground state.", "The magnetic order is undecided, since a rougher run with opposed spins, which are slight within the atomic spheres, ended near or below parallel spins and wasn't followed up. DFT often gives a metal weak moments that the real one lacks, so this one's may not be real."]}, "run_times": {"this_property": ["Our DFT code, r²SCAN single point with Bader charges, 2 runs (16 atoms, 225 k-points, spin-polarised): 1.9 min each on 16 vCPUs (AMD EPYC)."]}}